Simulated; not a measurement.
{"property": "capture of carriers at a defect's level", "host": "β-Ga₂O₃", "formula": "Ga2O3", "space_group": "C2/m", "defect": "Al on a site of Ga next to C on a site of O", "symbol": "Al_Ga–C_O", "level": "(0/-1)", "lies_on": "site 2 of Ga's 2 kinds (6 O at a mean 2.00 Å in the crystal) and site 3 of O's 3 kinds (3 Ga at a mean 1.87 Å in the crystal)", "series": ["Capture at the levels of Al_Ga–C_O in β-Ga₂O₃", "Capture at the (0/-1) level of Al_Ga in β-Ga₂O₃, alone and with a neighbouring defect", "Capture at the (0/-1) level of C_O in β-Ga₂O₃, alone and with a neighbouring defect"], "method": "Every value is calculated by DFT, and not measured, in our plane-wave PAW DFT code. Each is under its method's name: the screened hybrid HSE06; DD-r²SCAN, which is r²SCAN with a share of 1/ε∞ = 0.265 of unscreened exact exchange; the middle-range hybrid HISS; or plain r²SCAN, whose gap is too narrow. The cell has 170 sites, on r²SCAN's lattice, with one mean-value k-point and smooth cutoffs centred on 510 eV (HSE06 and HISS) and 540 eV (DD-r²SCAN and r²SCAN). Each charge's start came from a search of many sites, shapes and spins in r²SCAN and HSE06, on an earlier build. HSE06 relaxed those starts. To find two states that a downhill path joins, one charge's structure is then given the other charge and relaxed. Each method relaxed both states at those spins, and followed each along the line through the minima, with closed shells kept unpolarised. Lower electronic states were searched for at both minima's structures, and not at the other points. The points take a looser SCF tolerance than the default, which moved a test's energy by under 0.2 meV. Where the carrier leaves its orbital on the defect, the difference of the two curves is extended as a straight line. Levels have Kumagai and Oba's correction (Phys. Rev. B 89, 195205), and count from that method's own band edges. The ions beyond the cell are added, as a second vibration that a point charge displaces, to the relaxation energies, Huang–Rhys factors, light, barriers and cross-sections. Cross-sections follow Alkauskas, Yan and Van de Walle (Phys. Rev. B 90, 075202), on each method's anharmonic curves. All take HSE06's electron–phonon coupling with the bands within 26 meV of the edge, uncorrected for the cell's charge, and a point charge's Sommerfeld factor at HSE06's harmonic mean mass. That analysis is by our own code. There is no spin–orbit coupling, dispersion term, vibrational entropy or narrowing of the gap by vibrations.", "lab_check": {"result": "This kind missed most of the marks that were set before it was compared with measurements. Only its levels passed. The figures are HSE06's, mostly for Si, Ge and GaN, and no gate oxide or silicon nitride was checked.", "levels": "Passed in HSE06 and DD-r²SCAN, and missed in the other two. 55 of 57 were found, and missed by 0.13 eV on average (10% of the gap), and by up to 0.67. DD-r²SCAN's missed by 0.13, HISS's by 0.18 and r²SCAN's by 0.28. Differences within a host missed by 0.14 eV, which is 90% of their mean size, though those over 0.2 eV had the right sign in 93% of pairs. The only three in oxides (Ga₂O₃ and ZnO) were all about 0.4 eV too shallow (34 to 71% of their depth). HSE06's gaps of GaN and AlN are 8% too narrow, and the other hybrids' 5 to 16% too wide. Oxides' gaps may be further off.", "relaxation_energies": "Missed. 20 were too large by 0.17 eV on average (53% of the measured mean), as an offset and not a factor, and the other hybrids' were larger still. In GaN about 0.07 eV of that comes from how the measured ones are defined. Changes within a host were good to 28%, and those over 0.1 eV had the right sign in 96% of pairs. Ten phonon energies were 37% too low, largely as they leave out the ions beyond the cell.", "light": "Missed. All 16 energies were too low, by 0.45 eV on average (17%; DD-r²SCAN's missed by 12% and HISS's by 11%) and by up to 1.3 in ZnO, though changes over 0.2 eV within a host all had the right sign. Ten widths in GaN were within 11% on average, but their order was unreliable.", "cross_sections": "Missed badly. 30 of 44 got a value. The 16 that release under three times their relaxation energy were off by a median factor of 10, and by up to 10⁵. The other 14 were off by a median factor of about 6,000, and by up to 10¹⁰ or more, nearly all too low, as were all 7 at attractive centres.", "barriers": "Missed. The cross-sections' own had a value for only 11, which missed by 0.02 eV on average, or as much as their size. Of the 16 classical barriers on the curves, 8 were under 0.1 eV, and the rest were 0.12 to 2.3 eV. So a high barrier or a small cross-section here doesn't show that the real capture is slow."}, "known_error": "A random sample, of 69 levels of 25 defects, was repeated in HSE06 in a cell about twice as large, at one k-point. In gaps over 2 eV the levels moved by 0.3% of the gap on average, the relaxation energies by 1.5% of their mean and the barriers by 5% of theirs. In narrower gaps those were 1.3%, 7% and 27%, the last mostly in a few cases. Cross-sections typically moved under twofold, but at worst by over 10⁵ (in Ge). By the later, fuller set of those repeats, about one in nine distances between the minima, and one in seven Huang–Rhys factors, moved by 10% or more. Searching 26 crossings in all coordinates changed their barriers by about 20% of their mean, and lowered 5 by over 0.1 eV. In a small cell, VASP's HSE06 repeated 172 sums of the two relaxation energies to 0.3% of their mean in the wider gaps, and to 0.5% in the narrower. In one more it ended in another electronic state, and was 55% higher. A barrier that rests on an extended curve is rough. Searching 61 defects again, with three times the random moves, found a lower state at 7 of their 183 stable charges (4%).", "definitions": "Q is the mass-weighted distance along the straight line from the higher charge's minimum (x = 0) to the lower's (x = 1). A charge's relaxation energy is its energy at the other's structure above its own minimum. Its phonon energy is from the cell's curvature along Q about that minimum, and its Huang–Rhys factor counts the phonons in its relaxation. A barrier on the curves is the least classical energy at which the two states meet, with the carrier at its band's edge. Tunnelling or a crossing off the line can make a real activation energy far lower, and a repulsive centre's field adds to it. Marcus's is (released − λ)²/4λ, for the mean relaxation energy λ, where the two are within twofold. A capture is inverted if it releases more than the final charge's relaxation energy. Light's energies are vertical ones, between the level and that band's edge. They're given where they lie in the gap and both charges keep the carrier on the defect, and don't show that it glows. A width is at half height, for a Gaussian. It takes one vibration along the line for all those in the cell, and so is narrower than they would give wherever soft and stiff ones both take part. A cross-section is for direct capture by many phonons alone, into one final structure, and is the coefficient over √(3kT/m), with the density-of-states mass. It leaves out capture through excited or hydrogen-like states, other vibrations, Auger capture and light, so a real one can be far larger. The carrier is taken to be in its band, though many oxides trap holes by themselves. A host's atom between the sites, with an empty site beside it, has sometimes just swung aside by about 1 Å, with its bonds whole. A small v is a vacancy.", "notes_with_values_in_HSE06_unless_they_name_another_method": ["In this host HSE06 traps a hole with no defect, about 0.24 eV from its band's edge. So a defect binds one only by as much as its level is deeper than that.", "Some of these results are doubtful; see the notes after them."], "band_gap_eV": {"HSE06": 4.21, "DD-r²SCAN": 5.54, "HISS": 5.39, "r²SCAN": 3.02}, "level_above_valence_band_eV": {"HSE06": 3.76, "DD-r²SCAN": 4.26, "HISS": 4.34, "r²SCAN": 2.69}, "distance_between_the_minima_u½Å": {"HSE06": 3.91, "DD-r²SCAN": 3.82, "HISS": 3.91, "r²SCAN": 3.74}, "longest_move_of_an_atom_Å": {"HSE06": 0.62, "DD-r²SCAN": 0.6, "HISS": 0.61, "r²SCAN": 0.6}, "part_of_each_relaxation_energy_from_ions_beyond_the_cell_eV": 0.3, "states": [{"charge": 0, "net_spin_μB": 0, "structure_in_HSE06": "One Al lies on a 6-fold site of Ga, with 5 O at 1.90 to 2.09 Å and 1 C at 2.00 Å. One C lies 0.60 Å from a 3-fold site of O, with 1 O at 1.61 Å, 2 Ga at 1.93 Å and 1 Al at 2.00 Å. Those two atoms are 2.00 Å apart.", "relaxation_energy_eV": {"HSE06": 1.52, "DD-r²SCAN": 1.44, "HISS": 1.53, "r²SCAN": 1.27}, "phonon_energy_meV": {"HSE06": 67, "DD-r²SCAN": 62, "HISS": 67, "r²SCAN": 56}, "Huang_Rhys_factor": {"HSE06": 22.0, "DD-r²SCAN": 22.0, "HISS": 22.0, "r²SCAN": 21.0}}, {"charge": -1, "net_spin_μB": 1, "structure_in_HSE06": "One Al lies on a 6-fold site of Ga, with 5 O at 1.90 to 2.11 Å and 1 C at 1.92 Å. One C lies on a 3-fold site of O, with 2 Ga at 1.87 Å and 1 Al at 1.92 Å. Those two atoms are 1.92 Å apart.", "relaxation_is_a_rough_one_from_an_extended_curve_in": "HSE06, DD-r²SCAN, HISS and r²SCAN", "relaxation_energy_eV": {"HSE06": 2.48, "DD-r²SCAN": 3.17, "HISS": 3.4, "r²SCAN": 2.21}, "phonon_energy_meV": {"HSE06": 36, "DD-r²SCAN": 38, "HISS": 38, "r²SCAN": 35}, "Huang_Rhys_factor": {"HSE06": 65.0, "DD-r²SCAN": 80.0, "HISS": 85.0, "r²SCAN": 58.0}}], "electron_capture": {"reaction": "Al_Ga–C_O(0) + e⁻ → Al_Ga–C_O(-1)", "centre": "neutral", "energy_released_eV": {"HSE06": 0.45, "DD-r²SCAN": 1.28, "HISS": 1.05, "r²SCAN": 0.34}, "barrier_rests_on_an_extended_curve_in": "HSE06", "Marcus's_barrier_eV": {"HSE06": 0.3, "r²SCAN": 0.28}, "absorbed_light_that_frees_the_carrier_eV": {"HSE06": 1.98, "DD-r²SCAN": 2.73, "HISS": 2.58, "r²SCAN": 1.6}, "direct_multiphonon_cross_section_at_300_K_cm²": {"HSE06": "under 1e-24", "DD-r²SCAN": 5.9e-21, "HISS": 8.2e-23, "r²SCAN": 2.5e-23}, "in_HSE06": {"coupling_eV_per_u½Å": 0.0051, "coupling_taken_at": "Al_Ga–C_O(-1)", "Sommerfeld_factor_at_300_K": 1.0}}, "hole_capture": {"reaction": "Al_Ga–C_O(-1) + h⁺ → Al_Ga–C_O(0)", "centre": "attractive", "energy_released_eV": {"HSE06": 3.76, "DD-r²SCAN": 4.26, "HISS": 4.34, "r²SCAN": 2.69}, "barrier_on_the_curves_eV": {"HSE06": "not found, as the level stops moving", "DD-r²SCAN": "not found, as the level stops moving", "HISS": "not found, as the level stops moving", "r²SCAN": "not found, as the level stops moving"}, "Marcus's_barrier_eV": {"HSE06": 0.38, "r²SCAN": 0.13}, "emitted_light_eV": {"HSE06": 2.23, "DD-r²SCAN": 2.82, "HISS": 2.82, "r²SCAN": 1.42}, "its_width_at_0_K_eV": {"HSE06": 0.42, "DD-r²SCAN": 0.43, "HISS": 0.43, "r²SCAN": 0.42}, "no_cross_section": "The curves give none."}, "agreement_between_methods": {"the_level_lies": {"in the gap's upper half": "HSE06, DD-r²SCAN, HISS and r²SCAN"}, "the_electron's_capture_is": {"not inverted": "HSE06, DD-r²SCAN, HISS and r²SCAN"}, "the_hole's_capture_is": {"inverted": "HSE06, DD-r²SCAN, HISS and r²SCAN"}, "range_of_λ_among_the_hybrids_as_percent_of_its_mean": 20}, "atoms_in_HSE06": {"orbital_that_takes_the_carrier": "By Löwdin's projections at x = 0.5 and one k-point, which can make like atoms differ, it has 64% on C1 (mostly p) and 13% on O1 (mostly p), and 2% on the half of the atoms that is furthest from the defect.", "bonds_and_near_distances_that_change_most_Å_from_0_to_-1": ["O1–C1 1.615 → 2.787", "Ga5–O1 2.177 → 1.941", "Ga4–O1 1.959 → 1.837", "Ga3–O1 1.957 → 1.837", "Al1–C1 2.002 → 1.922", "Ga2–C1 1.932 → 1.867"], "columns": "atom | place at x = 0, in Å from the defect's middle | move to x = 1, in Å | moments at x = 0 and 1, in μB | Bader charges likewise", "nearest_atoms": ["Al1 | 1.00 0.00 -0.10 | 0.03 0.00 -0.06 | 0.00 0.04 | 2.55 2.54", "C1 | -1.00 0.00 0.10 | 0.12 0.00 -0.54 | 0.00 0.64 | -1.06 -1.54", "O1 | -1.39 0.00 1.67 | -0.18 0.00 0.59 | 0.00 0.04 | -1.20 -1.34", "O2 | 1.26 -1.46 -1.28 | 0.13 -0.04 -0.02 | 0.00 0.01 | -1.45 -1.44", "O3 | 1.26 1.46 -1.28 | 0.13 0.05 -0.03 | 0.00 0.01 | -1.45 -1.44", "O4 | 2.80 0.00 0.51 | 0.00 0.00 0.01 | 0.00 0.00 | -1.44 -1.44", "Ga1 | -1.92 1.50 -0.70 | -0.01 0.01 -0.07 | 0.00 0.06 | 1.76 1.74", "Ga2 | -1.92 -1.49 -0.70 | -0.02 -0.01 -0.06 | 0.00 0.06 | 1.76 1.74", "O5 | 0.87 -1.56 1.27 | -0.05 0.03 -0.01 | 0.00 0.01 | -1.40 -1.41", "O6 | 0.87 1.56 1.28 | -0.04 -0.03 -0.01 | 0.00 0.01 | -1.40 -1.41", "Ga3 | -0.51 -1.56 2.47 | -0.04 0.04 0.04 | 0.00 0.01 | 1.97 1.98", "Ga4 | -0.52 1.56 2.48 | -0.04 -0.04 0.03 | 0.00 0.01 | 1.97 1.98", "Ga5 | -3.56 0.00 1.84 | 0.08 0.00 0.06 | 0.00 0.01 | 2.03 2.04"]}, "curves_in_HSE06": {"columns": "x | Q in u½Å | the cell's energy in eV above its own minimum, of Al_Ga–C_O(0) | of Al_Ga–C_O(-1). Brackets mark a point that the curve leaves out, as one charge's electrons are changing their state there or before it, and a dash one that wasn't obtained.", "points": ["-0.38 | -1.49 | 2.693 | (3.818)", "-0.31 | -1.22 | 1.461 | (2.589)", "-0.23 | -0.89 | 0.611 | (1.742)", "-0.20 | -0.78 | 0.428 | (1.560)", "0.00 | 0.00 | 0.000 | (1.133)", "0.17 | 0.65 | 0.121 | (1.236)", "0.33 | 1.30 | 0.343 | (1.180)", "0.50 | 1.96 | 0.571 | 0.667", "0.67 | 2.61 | 0.787 | 0.282", "0.83 | 3.26 | 0.999 | 0.067", "1.00 | 3.91 | 1.225 | 0.000", "1.24 | 4.85 | 1.613 | 0.125", "1.53 | 5.97 | 2.245 | 0.590", "1.82 | 7.10 | 3.126 | 1.411", "2.10 | 8.23 | 4.314 | 2.626"]}, "host_crystal": {"primitive_cell_Å": ["0.0000 3.0398 0.0000", "-1.3888 0.0000 5.6410", "6.1283 -1.5199 0.0022"], "supercell_matrix": [[-2, -2, -1], [-4, 1, 0], [1, -1, -2]], "nearest_image_Å": 12.6, "means_over_directions_in_r²SCAN": {"optical_permittivity": 3.78, "static_permittivity": 11.0, "mean_longitudinal_optical_phonon_meV": 80}, "masses_of_one_band_and_valley_in_HSE06": {"electron": {"density_of_states": 0.27, "harmonic_mean": 0.27}, "hole": {"density_of_states": 3.7, "harmonic_mean": 3.6}}}, "notes_on_the_results": {"notes_with_values_in_HSE06_unless_they_name_another_method": ["In the search for starts this pair at 0 and -1 lay above its separated parts at every Fermi level, so there it isn't bound, and would last only while they can't move.", "When the lowest Al_Ga–C_O(0) was given an electron, a carrier stayed spread over the cell as it relaxed.", "In HSE06, DD-r²SCAN, HISS and r²SCAN the level stops moving along the line before it reaches the valence band. An excited state, which an extended curve may follow, or other motions could still take it there, so this doesn't show that holes are captured slowly.", "In HSE06, DD-r²SCAN and HISS an atom moves by over 0.6 Å, so one straight vibration describes the change only roughly."]}, "run_times": ["HSE06 relaxation and search for lower electronic states in our DFT code, 4 runs (170 atoms): 20 to 25 s each on one H100.", "HSE06 in our DFT code: both charges' relaxations, the points of both curves, and the searches for lower electronic states (170 atoms): 293 s on one H100.", "HSE06 relaxation of the perfect supercell, and band edges in the primitive cell, in our DFT code (170 atoms): 19 s on one H200.", "HSE06 electron–phonon couplings with the band edges in our DFT code (170 atoms): 104 s on one H100.", "DD-r²SCAN in our DFT code: both charges' relaxations, the points of both curves, and the searches for lower electronic states (170 atoms): 304 s on one H100.", "DD-r²SCAN relaxation of the perfect supercell, and band edges in the primitive cell, in our DFT code (170 atoms): 17 s on one H200.", "HISS in our DFT code: both charges' relaxations, the points of both curves, and the searches for lower electronic states (170 atoms): 273 s on one H100.", "HISS relaxation of the perfect supercell, and band edges in the primitive cell, in our DFT code (170 atoms): 51 s on one H200.", "r²SCAN in our DFT code: both charges' relaxations, the points of both curves, and the searches for lower electronic states (170 atoms): 922 s on 32 vCPUs (Intel Xeon 6975P-C).", "r²SCAN relaxation of the perfect supercell, and band edges in the primitive cell, in our DFT code (170 atoms): 20 s on 32 vCPUs (AMD EPYC)."]}